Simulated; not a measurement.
{"formula": "ZrTa3B4", "space_group": "Pmm2", "property": "plasma frequency and Fermi velocity", "method": {"name": "r²SCAN", "program": "The DFT code and BoltzTraP2 26.3.1", "known_error": "In our tests on 28 metals, its plasma frequencies missed the measured ones by 13% in the median and were mostly too high, most of all in the magnets Fe and FeSn, at 1.7 and 2.6 times the measured."}, "notes": ["BoltzTraP2 interpolated the bands from 360 irreducible k-points. The sums over the Fermi surface are at 300 K, without spin–orbit coupling. The plasma frequency is Drude's, unscreened. All electrons are taken to have one mean free path λ, which isn't calculated. Correlations that make electrons heavier are left out."], "values": {"plasma_frequency_eV": 3.72, "rms_fermi_velocity_1e5_m_per_s": 5.38, "resistivity_times_mean_free_path_1e-16_ohm_m2": 20.6, "lowest_plasma_frequency_eV": 2.84, "highest_plasma_frequency_eV": 4.61, "resistivity_times_mean_free_path_along_best_axis_1e-16_ohm_m2": 14.3, "resistivity_times_mean_free_path_along_worst_axis_1e-16_ohm_m2": 33.2}, "structure": {"cell": {"a": 3.17, "b": 3.323, "c": 8.927}, "sites": [["Zr", "1a", 0, 0, 0], ["Ta", "1b", 0, 0.5, 0.4991], ["Ta", "1c", 0.5, 0, 0.7034], ["Ta", "1d", 0.5, 0.5, 0.2174], ["B", "1a", 0, 0, 0.2996], ["B", "1b", 0, 0.5, 0.787], ["B", "1c", 0.5, 0, 0.4157], ["B", "1d", 0.5, 0.5, 0.8957]], "relaxed_in": "r²SCAN", "starting_structure": "a calculated one, made by putting other elements into a structure from the Materials Project or the Crystallography Open Database and relaxing it with the learned potential PET-OMat"}, "ground_state": {"method": "r²SCAN", "program": "dft", "energy_above_hull_meV_per_atom": 25, "magnetic_order": "none"}, "notes_on_the_results": {"notes": ["The plasma frequency is 4.61 eV along a, 3.50 along b and 2.84 along c, with a root mean square of 3.72. On their own k-mesh, these sums have 0.22 states per eV and atom at the Fermi level.", "The resistivity times λ is 14.3 × 10⁻¹⁶ Ω m² along a, 22.1 along b and 33.2 along c, with a harmonic mean of 20.6."]}, "run_times": {"this_property": ["r²SCAN single point with band energies (8 atoms, 432 k-points, bands at 150 k-points): 18 s on 4 vCPUs (AMD EPYC).", "r²SCAN single point with band energies, 2 runs (8 atoms, 432 k-points): 10 s (bands at 360 k-points) and 12 s (bands at 320 k-points) on 16 vCPUs (AMD EPYC).", "BoltzTraP2, band interpolation and Boltzmann transport, 2 runs (8 atoms): 7 s (6 bands, 360 irreducible k-points) and 8 s (5 bands, 150 irreducible k-points) on 4 vCPUs (AMD EPYC).", "Together these used 8.1 vCPU-minutes."]}}